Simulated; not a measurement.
{"formula": "Co14RhIr", "space_group": "P4/mmm", "property": "magnetic ground state among collinear orders", "method": {"name": "r²SCAN", "program": "dft", "known_error": "On metals of V to Ni other than oxides and halides in our tests, it told rightly whether a magnet has a net moment or is an antiferromagnet in 82 of 96, made strong magnets' net moments 14% too large on average, and gave moments to 13 of 22 that have no magnetic order. Its competing phases and elements may have used any of our builds. Put on one zero, their energies agreed within 0.13 meV per atom in nine of ten, but about one magnetic run in fifty ended in another state."}, "notes": ["The moments are spins alone, and a site's is that within a sphere whose radius is about 0.4 of its atom's shortest bond.", "A label such as Co1 counts that element's sites, in the structure's order.", "The values with spin–orbit coupling rest on a further run, with no atom moved and the spins started along c. All the others leave it out.", "Moments that are too large can reverse the polarisation's sign, as they do in iron.", "r²SCAN puts the magnetic metals Cr, Fe and Co too low in energy beside many of their compounds, so one that has been made can seem unstable, most of all where that element is among its competing phases.", "In our tests r²SCAN made most magnetic metals' net moments too large, a few by over half. A weak moment can be several times too large, and even a large one may not be real.", "The magnetic orders were compared without spin–orbit coupling, which is strong on Rh and Ir, and can change which is lowest."], "caution": "Some of these results are doubtful; see the notes after them.", "structure": {"cell": {"a": 5.064, "c": 7.121}, "sites": [["Co", "1a", 0, 0, 0], ["Co", "1c", 0.5, 0.5, 0], ["Co", "2e", 0, 0.5, 0.5], ["Co", "2f", 0, 0.5, 0], ["Co", "8r", 0.2497, 0.2497, 0.2413], ["Rh", "1b", 0, 0, 0.5], ["Ir", "1d", 0.5, 0.5, 0.5]], "relaxed_in": "r²SCAN", "starting_structure": "a calculated one from the Alexandria database"}, "values": {"magnetic_order": "ferromagnetic", "kind_of_order_is_decided_in_this_method": true, "net_moment_μB_per_formula_unit": 28.54, "magnetisation_T": 1.82, "site_moments_μB": {"Co1": 1.95, "Co2": 1.96, "Co3": 2.09, "Co4": 1.99, "Co5": 2.04, "Rh": 0.91, "Ir": 0.8}, "spin_polarisation_at_fermi_level_percent": -57, "with_spin_orbit": {"sizes_of_spin_moments_μB": {"Co": {"from": 1.94, "to": 2.06}, "Rh": 0.9, "Ir": 0.78}, "net_spin_moment_μB_per_formula_unit": 28.15}, "without_it_on_the_same_k_points": {"sizes_of_spin_moments_μB": {"Co": {"from": 1.94, "to": 2.07}, "Rh": 0.9, "Ir": 0.8}, "net_spin_moment_μB_per_formula_unit": 28.22}, "list_of_orders": [{"order": "parallel spins", "energy_meV_per_magnetic_atom": 0}, {"order": "spins opposed in none of the Co1–Co5 pairs at 2.48 Å, none of the Co4–Co5 pairs at 2.48 Å, none of the Co2–Co5 pairs at 2.48 Å and all of the Co3–Rh pairs at 2.53 Å (0.4 μB on Rh and 0.3 μB on Ir)", "energy_meV_per_magnetic_atom": 130}, {"order": "spins opposed in none of the Co1–Co5 pairs at 2.48 Å, all of the Co4–Co5 pairs at 2.48 Å, none of the Co2–Co5 pairs at 2.48 Å and none of the Co3–Rh pairs at 2.53 Å", "energy_meV_per_magnetic_atom": 145}, {"order": "spins opposed in all of the Co1–Co5 pairs at 2.48 Å, all of the Co4–Co5 pairs at 2.48 Å, all of the Co2–Co5 pairs at 2.48 Å and none of the Co3–Rh pairs at 2.53 Å", "energy_meV_per_magnetic_atom": 264}]}, "ground_state": {"method": "r²SCAN", "program": "dft", "energy_above_hull_meV_per_atom": 15}, "notes_on_the_results": {"notes": ["By their coarse meshes of k-points, the list's energies can be several meV off.", "The polarisation is averaged over about 0.1 eV, and is negative since it favours the minority spin.", "This is the lowest state found from 46 collinear starts. The list's distances and energies, per Co, are from rougher runs with fewer k-points, on the structure relaxed from parallel spins. The list leaves out further states, from +216 up."]}}